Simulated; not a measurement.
{"formula": "Pt5PbSi", "space_group": "P4/mmm", "property": "Seebeck coefficient against doping and temperature", "of": {"carriers": "electrons"}, "method": {"name": "Boltzmann equation at a constant relaxation time, on HSE06's bands with spin–orbit coupling, as our own script fitted them to its levels and r²SCAN's", "program": "The DFT code and BoltzTraP2 26.3.1", "known_error": "In our tests on five undoped semimetals at 300 K, it had the wrong sign in two, and missed the measured coefficients by 8 to 79 μV/K, while it gave another, Fe₂VAl, a false gap of about 1 eV. In later tests with the DFT code on ScAs and WSi₂, whose bands overlap by over 1 eV, it had the right signs, and missed their small coefficients by up to 7 μV/K. Our only test on a doped crystal whose bands overlap by over 0.1 eV in r²SCAN was Cu₃SbSe₄, which is really a semiconductor, and there it missed measured coefficients by up to 370 μV/K."}, "notes": ["Each mass is that of one parabolic band with as many electrons and the same conductivity or Seebeck coefficient. Those are of the electrons alone, and count the undoped crystal's own among them.", "The values without an axis are for grains of all orientations side by side.", "While one sign of carrier conducts, the coefficient depends on how the relaxation time changes with energy, and not on its length. The second set of values has scattering in proportion to the density of states, which in doped crystals missed measurements by more, nearly always falling short, and sometimes had the wrong sign. Among undoped semimetals it had the measured sign in CoSi, NbP, NbAs, TaAs and ScAs, but on r²SCAN's bands not in Fe₂VAl.", "Doping only moves the Fermi level in the static crystal's bands, which is crude at 10²¹ per cm³. Phonon drag and polarons are left out, and whether the crystal can be so doped or so heated isn't calculated."], "caution": "Some of these results are doubtful; see the notes after them.", "structure": {"cell": {"a": 3.994, "c": 7.219}, "sites": [["Pt", "1a", 0, 0, 0], ["Pt", "4i", 0, 0.5, 0.3033], ["Pb", "1c", 0.5, 0.5, 0], ["Si", "1b", 0, 0, 0.5]], "relaxed_in": "r²SCAN", "starting_structure": "a calculated one from the Materials Project"}, "values": {"net_doping_per_cm3": [1e+18, 1e+19, 1e+20, 1e+21], "seebeck_coefficient_microvolt_per_K": {"300 K": [0, 0, 0, -3], "600 K": [1, 0, 0, -8], "900 K": [-1, -1, -2, -14]}, "seebeck_coefficient_with_scattering_by_density_of_states_microvolt_per_K": {"300 K": [11, 10, 9, -3], "600 K": [9, 9, 9, -1], "900 K": [3, 3, 3, 0]}, "seebeck_coefficient_by_axis_microvolt_per_K": {"a": {"300 K": [12, 12, 12, 9], "600 K": [22, 22, 21, 10], "900 K": [26, 26, 25, 8]}, "c": {"300 K": [-13, -13, -13, -11], "600 K": [-23, -23, -23, -22], "900 K": [-32, -32, -32, -32]}}, "conductivity_over_relaxation_time_1e18_per_ohm_m_s": {"300 K": [140, 140, 140, 140], "600 K": [140, 140, 140, 150], "900 K": [150, 150, 150, 150]}, "conductivity_over_relaxation_time_by_axis_1e18_per_ohm_m_s": {"a": {"300 K": [110, 110, 110, 94], "600 K": [110, 110, 110, 98], "900 K": [120, 120, 120, 100]}, "c": {"300 K": [200, 200, 210, 250], "600 K": [200, 200, 210, 250], "900 K": [210, 210, 210, 250]}}, "undoped_seebeck_coefficient_microvolt_per_K": {"300 K": 0, "600 K": 1, "900 K": -1}, "undoped_seebeck_coefficient_with_scattering_by_density_of_states_microvolt_per_K": {"300 K": 11, "600 K": 9, "900 K": 3}, "undoped_seebeck_coefficient_by_axis_microvolt_per_K": {"a": {"300 K": 12, "600 K": 22, "900 K": 26}, "c": {"300 K": -13, "600 K": -23, "900 K": -32}}, "undoped_conductivity_over_relaxation_time_1e18_per_ohm_m_s": {"300 K": 140, "600 K": 140, "900 K": 150}, "undoped_conductivity_over_relaxation_time_by_axis_1e18_per_ohm_m_s": {"a": {"300 K": 110, "600 K": 110, "900 K": 120}, "c": {"300 K": 200, "600 K": 200, "900 K": 210}}, "undoped_carriers_of_each_sign_per_cm3": {"300 K": 1e+21, "600 K": 1e+21, "900 K": 1.1e+21}, "fermi_level_above_the_conduction_band_bottom_eV": {"300 K": [0.46, 0.46, 0.47, 0.58], "600 K": [0.46, 0.46, 0.47, 0.58], "900 K": [0.46, 0.46, 0.47, 0.57]}, "conductivity_mass_in_electron_masses": {"300 K": [0.41, 0.41, 0.41, 0.46], "600 K": [0.42, 0.42, 0.42, 0.47], "900 K": [0.43, 0.43, 0.44, 0.49]}, "seebeck_mass_in_electron_masses": {"300 K": [0.76, 0.76, 0.78, 0.8], "600 K": [0.73, 0.74, 0.75, 0.83], "900 K": [0.77, 0.77, 0.78, 0.89]}, "highest_power_factor_over_relaxation_time_1e10_W_per_m_K2_s": {"300 K": 0.11, "600 K": 0.87, "900 K": 2.8}, "doping_at_that_power_factor_per_cm3": {"300 K": 1e+21, "600 K": 1e+21, "900 K": 1e+21}, "seebeck_coefficient_at_that_power_factor_microvolt_per_K": {"300 K": -3, "600 K": -8, "900 K": -14}, "overlap_of_these_bands_eV": 1.68}, "ground_state": {"method": "r²SCAN", "program": "dft", "energy_above_hull_meV_per_atom": 16, "magnetic_order": "none"}, "notes_on_the_results": {"notes": ["The bands are r²SCAN's, corrected by a fit to HSE06's own levels at 54 k-points. Near the edges the fit misses a point that is left out of it by about 10 meV, on average.", "The bands have an overlap of 1.68 eV, against an overlap of 1.29 eV in r²SCAN with spin–orbit coupling. A narrow gap or an overlap can change much with the method, and these results with it.", "Within 0.3 eV of their bottom, the conduction bands have minima at a point near k = (0.5, 0.35, 0) (4 valleys). Here k is in the reciprocal axes of the conventional cell. Valleys with a barrier of under 15 meV between them count as one.", "BoltzTraP2 interpolated the bands from 809 k-points that symmetry leaves distinct, and misses further points in and around the overlap by about 9 meV.", "If the real crystal has a gap, even HSE06 may leave it too narrow or closed, since the structure was relaxed without one, which can move the bonds that set it.", "The undoped crystal's own electrons and holes change the coefficient by 10 μV/K or more up to 10²¹ per cm³ at 300 K, up to 10²¹ at 600 K and up to 10²¹ at 900 K, and the second set's often at heavier doping and lower temperature too. Those values, of which some even have their sign reversed, hang on the overlap, and on giving electrons and holes the same relaxation time.", "The undoped values hang on the overlap, and the coefficient above all on the assumption that electrons and holes have the same relaxation time. At 900 K the two sets disagree even in its sign, so the bands alone don't settle it.", "The highest power factor is sought among the dopings of 10¹⁷ to 10²¹ per cm³ that give the coefficient the carriers' own sign, and leave the Fermi level within 0.5 eV of the overlap. At 300, 600 and 900 K it is still rising at one of those limits. At 300, 600 and 900 K its coefficient is under 100 μV/K in size, so the carriers' own conduction of heat would leave a poor thermoelectric."]}, "run_times": {"this_property": ["r²SCAN+SOC single point with band energies, 11 runs (7 atoms, 432 k-points): from 10 s (bands at 12 k-points) to 23 s (bands at 131 k-points) on 16 vCPUs (AMD EPYC), summing to 3.1 min.", "Gaussian-process model of a hybrid's correction to the bands, 4 runs: 1 s each on 4 vCPUs (Intel Xeon), summing to 4 s.", "HSE06+SOC single point with band energies, 4 runs (7 atoms, 75 k-points, light settings): from 41 s (bands at 9 k-points) to 63 s (bands at 12 k-points) on 16 vCPUs (AMD EPYC), summing to 3.3 min.", "BoltzTraP2, band interpolation and Boltzmann transport (7 atoms, 13 bands, 809 irreducible k-points): 30 s on 4 vCPUs (Intel Xeon).", "BoltzTraP2, band interpolation and search for valleys (7 atoms, 13 bands, 809 irreducible k-points): 24 s on 4 vCPUs (Intel Xeon).", "Together these used 1.8 vCPU-hours."]}}